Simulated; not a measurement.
{"conductor": "CoSi (B20)", "space_group": "P2_13 (198)", "shape": "a free-standing wire along [110]", "atoms_in_the_bare_cut's_repeat": "Co42Si42", "nominal_diameter_nm_at_r²SCAN's_lattice": 1.35, "series": ["The wires of CoSi (B20) along [110]", "Conductors' bare wires of about 1.25 nm in diameter"], "about": "The ballistic conductance counts the channels that are open along the current, with the atoms at rest. It's the most that this perfect periodic structure could pass, with ideal contacts, and isn't a resistivity: a real line conducts far less once it's longer than a mean free path, and roughness can scatter its surface's states most.", "method": "Plane-wave PAW DFT in VASP, in r²SCAN, PBEsol and RPBE, at 450 eV, with the datasets Si and Co, about 11 Å of vacuum and no dipole correction. The structure is r²SCAN's, and in PBEsol and RPBE it's scaled evenly to that method's own bulk volume, without being relaxed again. The self-consistent run, which gives the work function, has a Gaussian smearing of 0.06 eV, and k-points that span 60 Å or more. In its fixed potential we took the bands and their slopes at 39 k-points in r²SCAN, on a mesh that is 3 times as fine near the Fermi level. Our own script then continued each level linearly across its cell of that mesh, found the chemical potential at 300 K, and averaged the number of open channels over the electrons' energies. The bulk's values are calculated likewise, along the same direction. The nominal diameter and cross-section are those of a cylinder that holds the conductor's atoms at the bulk's mean volume for an atom. The excess energy is at 0 K, over as much of the bulk crystal as its atoms make. 1 fΩ m² is 10⁻¹⁵ Ω m², and one quantum is 77.5 µS.", "structure_found_by": "Of the round cuts of about this diameter through the crystal, we took the one that breaks the fewest bonds for its girth and keeps near the formula, by a count of bonds and not by DFT. It keeps r²SCAN's bulk lattice along its axis, in the shortest repeat. PBEsol relaxed all its atoms, both as cut and from a shaken start with no symmetry. The shaken one ended no lower, to within 20 meV, so r²SCAN then relaxed the other. Longer repeats and other packings weren't searched, so it needn't be the lowest form, and a real wire might reconstruct or break up. r²SCAN's relaxation has 0.1 eV of smearing, and k-points that span 40 Å or more. With those it also tried a start with parallel moments and one with mixed signs. The cell is 2.419 eV lower with moments, so it was relaxed again with them, and the other methods start from those. Each method's final run also started from larger moments, whose state is taken, with no further relaxation, if it's over 3 meV lower. Another magnetic order may be lower still.", "tests": "Our sums gave free electrons' exact conductance within 1% in one, two and three dimensions, but they can miscount at a node or a small gap, usually upwards, unless the mesh there is very fine. Several metals' bulk conductances are within about 1% of those that a second code, our DFT code, gave by another method, and CoSi's and CuAl2's within 3%. A finer mesh moved most tested bulks' by at most about 1%. In six wires, of Cu, Ru, Mo, NiAl, CoSi and NbAs, a cutoff of 600 eV, 5 Å more vacuum or denser k-points in the self-consistent run moved r²SCAN's conductance by at most 1.3%, its excess energy by 0.2% and its work function by 0.09 eV (2%). Two other settings matter more. ", "lab_check": "The conductance hasn't been checked against measurements. The work functions missed our check, on 24 clean faces of ten elements, in films of 1.5 nm or more, against Derry, Kern and Worth's recommended values (as arXiv:1902.07811 quotes them). On average r²SCAN's were 0.28 eV (5.9%) off, PBEsol's 0.20 eV (4.2%) and RPBE's 0.41 eV (8.7%), mostly too low, where our mark was 5%. Their changes between faces were 38 to 43% off, against a mark of 35%, though about 89% had the right sign.", "doubts": ["Some of these results are doubtful; see the notes after them."], "results": {"r²SCAN": {"ballistic_conductance_along": {"[110]": {"in_quanta_of_2e2_over_h": 0.907, "per_area_of_the_cross_section_per_fOhm_m2": 0.0493, "the_bulk's_per_fOhm_m2": 0.0659, "over_the_bulk's": 0.748, "quanta_with_the_chemical_potential_shifted_by_eV": {"-0.2": 2.12, "-0.1": 1.62, "+0.1": 1.81, "+0.2": 2.58}, "percent_in_the_up_spin": 92, "conductivity_over_the_bulk's_if_all_states_had_one_lifetime": 0.498}}, "density_of_states_at_the_chemical_potential_per_eV_and_atom_of_the_conductor": 0.196, "the_bulk's_density_of_states": 0.141, "work_function_eV": 4.57, "excess_energy_eV_per_atom": 0.478, "excess_energy_per_nominal_surface_J_m2": 2.45, "moments_in_the_atoms'_spheres_muB": {"least": -0.38, "most": 1.51, "sum": 22.89}}, "PBEsol": {"lengths_scaled_by": 1.0007, "ballistic_conductance_along": {"[110]": {"in_quanta_of_2e2_over_h": 1.84, "per_area_of_the_cross_section_per_fOhm_m2": 0.1, "the_bulk's_per_fOhm_m2": 0.0761, "over_the_bulk's": 1.31, "quanta_with_the_chemical_potential_shifted_by_eV": {"-0.2": 2.04, "-0.1": 2.28, "+0.1": 2.12, "+0.2": 2.54}, "percent_in_the_up_spin": 47, "conductivity_over_the_bulk's_if_all_states_had_one_lifetime": 0.435}}, "density_of_states_at_the_chemical_potential_per_eV_and_atom_of_the_conductor": 0.59, "the_bulk's_density_of_states": 0.159, "work_function_eV": 4.68, "excess_energy_eV_per_atom": 0.542, "excess_energy_per_nominal_surface_J_m2": 2.77, "moments_in_the_atoms'_spheres_muB": {"least": -0.44, "most": 1.12, "sum": 6.19}}, "RPBE": {"lengths_scaled_by": 1.0161, "ballistic_conductance_along": {"[110]": {"in_quanta_of_2e2_over_h": 1.93, "per_area_of_the_cross_section_per_fOhm_m2": 0.101, "the_bulk's_per_fOhm_m2": 0.0755, "over_the_bulk's": 1.34, "quanta_with_the_chemical_potential_shifted_by_eV": {"-0.2": 2.14, "-0.1": 1.95, "+0.1": 2.16, "+0.2": 2.0}, "percent_in_the_up_spin": 57, "conductivity_over_the_bulk's_if_all_states_had_one_lifetime": 0.649}}, "density_of_states_at_the_chemical_potential_per_eV_and_atom_of_the_conductor": 0.564, "the_bulk's_density_of_states": 0.172, "work_function_eV": 4.48, "excess_energy_eV_per_atom": 0.43, "excess_energy_per_nominal_surface_J_m2": 2.13, "moments_in_the_atoms'_spheres_muB": {"least": -0.44, "most": 1.27, "sum": 10.06}}}, "agreement_on_the_conductance_per_area": {"[110]": {"range_across_methods_as_percent_of_their_mean": 62, "it_is": "above the bulk's in some methods, and below it in others"}}, "inside_the_wire": {"about": "In r²SCAN. The shares of the conductance along [110] weigh each state by its projections on the atoms' spheres, which favour d orbitals.", "a_bond_joins_atoms_of_the_ideal_cut_within_A": 2.75, "percent_of_the_bulk's_bonds_lost": 18, "mean_change_in_a_bond's_length_percent": -0.4, "widest_distance_across_between_nuclei_A": 12.9, "percent_of_atoms_that_lost_a_bond": 57, "percent_of_the_conductance_on_those": 62}, "structure_in_r²SCAN": {"repeat_A": [[6.199, 0.0, 0.0]], "currents'_directions": {"[110]": [1.0, 0.0, 0.0]}, "atoms_A": [["Co", 0.894, 5.986, 9.761], ["Si", 5.221, 6.004, 11.09], ["Co", 3.093, 6.902, 11.05], ["Si", 3.087, 5.031, 9.719], ["Si", 1.539, 5.434, 11.883], ["Co", 4.643, 6.622, 8.856], ["Si", 5.629, 4.443, 8.913], ["Si", 2.534, 7.535, 8.898], ["Co", 3.731, 4.433, 11.957], ["Co", 0.647, 7.552, 11.938], ["Si", -0.014, 8.1, 9.688], ["Co", -0.032, 3.795, 11.069], ["Co", 4.647, 6.632, 13.228], ["Co", 1.578, 3.535, 8.824], ["Si", 4.644, 8.512, 11.908], ["Si", 1.569, 5.405, 7.52], ["Co", 3.969, 9.106, 9.782], ["Co", 3.971, 2.906, 9.773], ["Si", 2.135, 9.111, 11.092], ["Si", 2.106, 2.858, 11.071], ["Co", 3.786, 4.43, 7.618], ["Co", 0.707, 7.554, 7.575], ["Si", 5.576, 4.448, 13.299], ["Si", 2.517, 7.56, 13.279], ["Si", 5.248, 6.008, 6.708], ["Co", 1.527, 3.589, 13.172], ["Co", 0.915, 5.976, 14.096], ["Si", 3.078, 5.053, 14.085], ["Si", 4.639, 8.483, 7.561], ["Co", 3.112, 6.813, 6.697], ["Si", 4.629, 2.345, 11.9], ["Co", -0.013, 9.922, 10.962], ["Co", 1.547, 9.679, 8.864], ["Si", -0.001, 1.986, 9.707], ["Si", 0.011, 8.083, 14.04], ["Co", -0.003, 3.879, 6.716], ["Si", 4.701, 2.258, 7.456], ["Co", 1.603, 9.847, 13.195], ["Si", 2.079, 9.231, 6.571], ["Si", 2.085, 2.871, 6.612], ["Co", 3.992, 9.079, 14.124], ["Co", 3.926, 2.909, 14.198], ["Si", 2.535, 1.18, 8.877], ["Si", 5.62, 10.776, 8.787], ["Co", 0.662, 1.345, 12.011], ["Co", 3.836, 10.701, 11.913], ["Co", 0.937, 6.086, 5.406], ["Si", 5.277, 5.963, 15.659], ["Co", 3.127, 6.909, 15.407], ["Si", 3.107, 5.086, 5.094], ["Si", 3.108, 11.321, 9.668], ["Co", 3.045, 0.727, 11.043], ["Co", 0.662, 1.389, 7.605], ["Co", 3.713, 10.555, 7.611], ["Si", 2.54, 1.302, 13.277], ["Si", 5.629, 10.586, 13.292], ["Co", -0.044, 9.926, 6.724], ["Co", -0.043, 3.839, 15.336], ["Si", 0.002, 8.193, 5.28], ["Si", -0.08, 1.911, 14.16], ["Co", 4.706, 0.521, 8.889], ["Si", 1.668, 11.591, 11.787], ["Co", 4.016, 9.016, 5.494], ["Co", 4.003, 3.027, 5.446], ["Si", 1.565, 5.375, 16.272], ["Si", 2.119, 9.072, 15.44], ["Si", 2.022, 3.002, 15.513], ["Co", 4.681, 6.654, 4.574], ["Si", 5.577, 4.538, 4.532], ["Si", 2.575, 7.535, 4.552], ["Co", 3.708, 4.422, 16.188], ["Co", 0.692, 7.47, 16.179], ["Co", 4.635, 0.59, 13.118], ["Co", 0.947, 12.071, 9.793], ["Co", 0.858, -0.033, 9.894], ["Si", 5.217, 12.131, 10.884], ["Si", 5.167, -0.153, 11.093], ["Si", 1.554, 11.601, 7.501], ["Si", 3.223, 11.301, 14.176], ["Si", 4.786, 8.324, 16.168], ["Co", 0.024, 9.824, 15.308], ["Co", 1.454, 3.598, 4.531], ["Co", 3.093, 0.844, 6.692], ["Si", -0.077, 1.975, 5.324]], "their_moments_muB": [-0.28, -0.01, -0.21, -0.02, 0.0, 0.14, 0.0, -0.01, 0.4, -0.11, 0.0, 0.34, -0.37, 0.28, -0.01, -0.02, 0.46, 0.48, 0.0, -0.01, 0.68, 0.41, -0.01, -0.01, -0.01, 0.68, 0.39, -0.02, -0.03, 0.53, -0.02, 0.52, 0.87, -0.03, 0.0, 0.51, -0.03, -0.08, -0.03, -0.04, -0.14, 0.87, -0.03, -0.02, 0.87, 0.42, 0.4, -0.01, -0.1, -0.01, -0.01, 0.91, 0.92, 0.98, -0.03, 0.0, 0.84, 0.55, -0.02, -0.04, 1.06, -0.01, 1.06, 0.75, -0.04, -0.02, -0.04, 0.69, -0.06, -0.02, 1.26, 0.48, 0.5, 0.87, 1.44, 0.02, -0.06, 0.02, -0.01, -0.04, 0.4, 1.37, 1.51, 0.03]}, "notes_on_the_results": {"doubts": ["It has moments in r²SCAN, unlike the bulk in these runs. r²SCAN tends to overestimate a metal's moments, so they may be too large or spurious.", "In r²SCAN the conductance changes by over half within 0.1 eV of the chemical potential, so a small error in the levels would move it much."]}, "run_times": ["r²SCAN relaxation of a bulk crystal, in VASP, 2 runs (8 atoms): 38 to 70 s each on 16 vCPUs (AMD EPYC).", "r²SCAN bands of a bulk crystal, in VASP (8 atoms): 986 s on 32 vCPUs (Intel Xeon).", "PBEsol relaxation of a bulk crystal, in VASP, 2 runs (8 atoms): 15 to 37 s each on 16 vCPUs (AMD EPYC).", "PBEsol bands of a bulk crystal, in VASP (8 atoms): 560 s on 32 vCPUs (AMD EPYC).", "RPBE relaxation of a bulk crystal, in VASP, 2 runs (8 atoms): 25 to 71 s each on 16 vCPUs (AMD EPYC).", "RPBE bands of a bulk crystal, in VASP (8 atoms): 476 s on 32 vCPUs (Intel Xeon).", "PBEsol relaxation of a wire, in VASP, 2 runs (84 atoms): 7,453 to 8,961 s each on 32 vCPUs (AMD EPYC, Intel Xeon).", "r²SCAN relaxation of a wire, in VASP, 2 runs (84 atoms): 3,682 to 6,085 s each on 32 vCPUs (AMD EPYC, Intel Xeon).", "r²SCAN single point of a wire, in VASP, 3 runs (84 atoms): 5,286 to 7,112 s each on 32 vCPUs (AMD EPYC, Intel Xeon).", "r²SCAN relaxation of a wire, in VASP, which ended unfinished (84 atoms): 9,726 s on 32 vCPUs (AMD EPYC).", "r²SCAN bands of a wire, in VASP (84 atoms): 26,874 s on 32 vCPUs (AMD EPYC).", "r²SCAN single point of a bulk crystal, in VASP (8 atoms): 284 s on 16 vCPUs (Intel Xeon).", "PBEsol bands of a wire, in VASP (84 atoms): 57,138 s on 32 vCPUs (AMD EPYC).", "PBEsol single point of a wire, in VASP (84 atoms): 16,034 s on 32 vCPUs (AMD EPYC).", "PBEsol single point of a bulk crystal, in VASP (8 atoms): 122 s on 16 vCPUs (Intel Xeon).", "RPBE bands of a wire, in VASP (84 atoms): 49,741 s on 32 vCPUs (AMD EPYC).", "RPBE single point of a wire, in VASP (84 atoms): 5,395 s on 32 vCPUs (AMD EPYC).", "RPBE single point of a bulk crystal, in VASP (8 atoms): 232 s on 16 vCPUs (AMD EPYC)."]}